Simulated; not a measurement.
{"material": "Hf0.5Zr0.5O2 with Ba on 6.25% of the cation sites and compensating vacancies on 3.12% of the O sites, as a (001) film at +2% biaxial strain", "series": ["Hf0.5Zr0.5O2 with n Ba on cation sites and n anion vacancies, in a cell of 32 formula units, as a (001) film at +2% strain: the number n changes", "Hf0.5Zr0.5O2 with 2 X on cation sites and 2 anion vacancies, in a cell of 32 formula units, as a (001) film at +2% strain: the element X changes", "Hf0.5Zr0.5O2 with 2 Ba on cation sites and 2 anion vacancies, in a cell of 32 formula units, as a (001) film: the strain changes", "Fluorite oxides with 2 Ba on cation sites and 2 anion vacancies, in a cell of 32 formula units, as a (001) film at +2% strain: the host changes"], "method": "Plane-wave PAW DFT in our DFT code, with static nuclei, in a neutral periodic cell of 32 formula units, Hf15Zr15Ba2O62. Structures were searched with the learned potential PET-MAD, which also proposed the steps, and relaxed on r²SCAN+rVV10's forces at the k-point (¼, ¼, ¼). Values in r²SCAN, PBEsol and LDA are each relaxed again in that functional, on its own lattice, and HSE06's are single points on the r²SCAN+rVV10 structures. Energies, gaps and charges are taken on four k-points that include Γ, after a search for lower electronic states, which also tries spin in the main method, and in the others if the gap is narrow. A gap is between the last filled and the first empty level there, a defect's included. The smooth cutoff is centred at 570 eV, or 510 eV in HSE06. The film is a bulk cell with no surfaces, whose plane is held at this strain from the same composition's stress-free polar phase (positive is tensile). It can stretch and shear out of that plane. The polar phase's long axis is a, its polar and spacer layers alternate along b, and its polar axis is c. Space groups are those of the pure oxides. Each phase was tested for a plateau by relaxing its atoms further, towards 0.001 eV/Å, and then its cell if they moved, and any fall of over 0.5 meV per formula unit was kept. The cations are in one fixed quasi-random arrangement. Coordinations are Hoppe's effective ones, with their weighted bond lengths. PET-MAD tried each compensating vacancy or guest anion on each site in turn, separately in each stress-free phase. With several such vacancies that reaches only a few of their arrangements, so a phase's lowest one may lie several to tens of meV per formula unit under the one that is given. The search for the tetragonal phase leans against forms in which Hf and Zr lose their eighth bond, and of two searches for a sevenfold phase, one that keeps it whole is preferred to one that half collapses. Each rival phase is clamped to the same plane, in the lowest of the orientations that fit it best. The polar phase has the film's named orientation, and is listed again in its own lowest one, which is the fair match for its rivals. Lattices are in the first one's axes. The orientations that are tried follow the pure phase's shape and symmetry, so with dopants or vacancies an untried one can lie lower. The other methods keep the main one's orientations, which needn't be their lowest, as the functionals differ in how far they favour a denser one. A phase that wasn't found may last in an orientation that fits less well. Two cells' levels are lined up by the mean electrostatic potential at their O atoms. There is no vibrational, surface or interface energy.", "known_errors": ["The checks against measurements give mean differences, for r²SCAN+rVV10 unless another method is named. Our marks were set beforehand. A value's is in brackets, and changes between compositions or stresses have to be within 50% of their size, with 80% going the right way.", "The polar phase's lattice constants, against measured ones of HfO2 with Ce, Y or Zr and of ZrO2: 0.6% off on 16 values (mark 1%). This met our marks.", "The HSE06 gap, against a film of Hf0.5Zr0.5O2: 6% too high on 1 value (mark 10%). This met our marks.", "The tetragonal phase's energy over the monoclinic's at 0 K, against the heats of that change in hot HfO2 and ZrO2: 28% too high on 2 values (mark 30%); the change is 98% off. This missed our marks.", "Whether the dopants with which one lab found a high remanent polarisation (Y, La, Sr, Ba, Nd, Sm and Er) favour polar over monoclinic HfO2, at 6.25%, more than those with a low one (Al, Ga, In, Mg, Co and Ni): 42 of 42 pairs go the right way. This met our marks. The order within either group wasn't tested.", "Which way HfO2's phases move with more Y, Sr, Ba, Mg or Ce, against experiment: 5 of 6 go the right way. This met our marks. The wrong one is Mg's.", "Other dopants weren't checked, nor the effects of vacancies or strain.", "VASP's r²SCAN+rVV10 differs by 6% on 23 energies (of 36 meV per formula unit on average).", "In undoped crystals, on 33 energies (of 47 meV per formula unit on average), the differences from the RPA are 6% for r²SCAN+rVV10, 33% for r²SCAN, 13% for PBEsol, 35% for LDA and 50% for HSE06.", "A doped cell's stress-free phases are searched twice, the second time harder. So a lower form may remain.", "Another quasi-random arrangement of the dopants changed 84 energies between phases by 24% on average, and 28 meV per formula unit at most."], "doubts": ["Some of these results are doubtful; see the notes after them."], "energy_over_the_polar_phase_meV_per_formula_unit": {"monoclinic (P2₁/c)": {"r²SCAN+rVV10": -23.2, "r²SCAN": -39.5, "PBEsol": -41.1, "LDA": -29.7, "HSE06": -46.2, "methods_agree_on_the_sign": "yes"}, "antipolar orthorhombic (Pbca)": {"r²SCAN+rVV10": -40.9, "r²SCAN": -34.5, "PBEsol": -36.7, "LDA": -41.5, "HSE06": -27.7, "methods_agree_on_the_sign": "yes"}, "tetragonal (P4₂/nmc)": {"r²SCAN+rVV10": 5.4, "r²SCAN": 2.9, "PBEsol": 0.2, "LDA": -1.3, "HSE06": -0.3, "methods_agree_on_the_sign": "too close to tell"}, "best-oriented polar": {"r²SCAN+rVV10": -18.8, "r²SCAN": -17.5, "PBEsol": -17.6, "LDA": -18.8, "HSE06": -13.7, "methods_agree_on_the_sign": "yes"}}, "lowest_of_these": {"r²SCAN+rVV10": "antipolar", "r²SCAN": "monoclinic", "PBEsol": "monoclinic", "LDA": "antipolar", "HSE06": "monoclinic"}, "changes": {"from": "Hf0.5Zr0.5O2 with Ba on 6.25% of the cation sites and compensating vacancies on 3.12% of the O sites, as a (001) film at 0% biaxial strain", "the monoclinic (P2₁/c) phase's energy over that of the polar phase in the film's named orientation, in meV per formula unit": {"r²SCAN+rVV10": -12.7, "r²SCAN": -17.6, "PBEsol": -17.1, "LDA": -16.0, "HSE06": -17.8, "methods_agree_on_the_sign": "yes"}, "the antipolar orthorhombic (Pbca) phase's energy over that of the polar phase in the film's named orientation, in meV per formula unit": {"r²SCAN+rVV10": -16.1, "r²SCAN": -12.4, "PBEsol": -15.2, "LDA": -18.7, "HSE06": -6.5, "methods_agree_on_the_sign": "yes"}, "the tetragonal (P4₂/nmc) phase's energy over that of the polar phase in the film's named orientation, in meV per formula unit": {"r²SCAN+rVV10": -10.4, "r²SCAN": -11.0, "PBEsol": -8.2, "LDA": -5.4, "HSE06": -9.2, "methods_agree_on_the_sign": "yes", "note": "In the other case the tetragonal cell has lost many of its eighth bonds."}, "the best-oriented polar phase's energy over that of the polar phase in the film's named orientation, in meV per formula unit": {"r²SCAN+rVV10": -18.8, "r²SCAN": -17.5, "PBEsol": -17.6, "LDA": -18.8, "HSE06": -13.7, "methods_agree_on_the_sign": "yes"}, "the polar phase's gap, in eV": {"r²SCAN+rVV10": -0.14, "r²SCAN": -0.14, "PBEsol": -0.11, "LDA": -0.13, "HSE06": -0.14, "methods_agree_on_the_sign": "yes"}, "the polar phase's last filled and first empty levels, in eV": {"HSE06": [-0.01, -0.15]}}, "phases": {"polar orthorhombic (Pca2₁)": {"search": "PET-MAD relaxed 17 starts, of which 17 kept this phase, and r²SCAN+rVV10 refined 1.", "r²SCAN+rVV10": {"a_b_c_A": [5.403, 5.136, 5.065], "angles_deg": [90.0, 90.1, 90.0], "volume_per_cation_site_A3": 35.13, "by_element": {"Ba": {"coordination": 6.9, "bond_A": 2.629, "bader_charge_e": 1.54}, "Hf": {"coordination": 6.4, "bond_A": 2.136, "bader_charge_e": 2.72}, "Zr": {"coordination": 6.2, "bond_A": 2.145, "bader_charge_e": 2.68}, "O": {"coordination": 3.2, "bond_A": 2.141, "bader_charge_e": -1.36}}, "mean_anion_shifts_from_fluorite_A": {"tetragonal_along_a": 0.379, "polar_along_c": 0.265, "antipolar_along_c": 0.271}, "mean_stress_in_the_plane_GPa": 7.0, "rms_shift_from_the_pure_phase_A": 0.19}, "r²SCAN": {"a_b_c_A": [5.419, 5.152, 5.087], "angles_deg": [89.8, 90.1, 90.0]}, "PBEsol": {"a_b_c_A": [5.392, 5.134, 5.057]}, "LDA": {"a_b_c_A": [5.345, 5.092, 5.005], "angles_deg": [90.1, 90.1, 90.0]}, "gap_eV": {"r²SCAN+rVV10": 4.11, "r²SCAN": 4.13, "PBEsol": 3.61, "LDA": 3.58, "HSE06": 5.18}, "lowest_sites_found": [{"what": "anion vacancy", "bonded_sites": ["Ba", "Hf", "Zr"], "nearest_dopant_A": 2.1, "nearest_vacancy_A": 7.1}, {"what": "anion vacancy", "bonded_sites": ["Ba", "Hf", "Zr"], "nearest_dopant_A": 2.1, "nearest_vacancy_A": 7.1}]}, "monoclinic (P2₁/c)": {"search": "PET-MAD relaxed 22 starts, of which 22 kept this phase, and r²SCAN+rVV10 refined 4.", "r²SCAN+rVV10": {"a_b_c_A": [5.403, 5.136, 5.148], "angles_deg": [90.1, 99.1, 90.0], "volume_per_cation_site_A3": 35.26, "by_element": {"Ba": {"coordination": 5.7, "bond_A": 2.546, "bader_charge_e": 1.54}, "Hf": {"coordination": 6.5, "bond_A": 2.117, "bader_charge_e": 2.71}, "Zr": {"coordination": 6.4, "bond_A": 2.131, "bader_charge_e": 2.67}, "O": {"coordination": 3.2, "bond_A": 2.128, "bader_charge_e": -1.35}}, "mean_stress_in_the_plane_GPa": -1.8}, "r²SCAN": {"a_b_c_A": [5.419, 5.152, 5.167], "angles_deg": [90.1, 99.2, 90.0]}, "PBEsol": {"a_b_c_A": [5.392, 5.134, 5.149], "angles_deg": [90.1, 99.4, 90.0]}, "LDA": {"a_b_c_A": [5.345, 5.092, 5.107], "angles_deg": [90.1, 99.5, 90.0]}, "gap_eV": {"r²SCAN+rVV10": 4.27, "r²SCAN": 4.3, "PBEsol": 3.75, "LDA": 3.72, "HSE06": 5.37}, "last_filled_and_first_empty_levels'_shifts_from_the_polar_phase_eV": {"HSE06": [0.07, 0.26]}, "lowest_sites_found": [{"what": "anion vacancy", "bonded_sites": ["Ba", "Hf", "Zr"], "nearest_dopant_A": 2.1, "nearest_vacancy_A": 7.5}, {"what": "anion vacancy", "bonded_sites": ["Ba", "Hf", "Zr"], "nearest_dopant_A": 2.1, "nearest_vacancy_A": 7.5}]}, "antipolar orthorhombic (Pbca)": {"search": "PET-MAD relaxed 18 starts, of which 18 kept this phase, and r²SCAN+rVV10 refined 1.", "r²SCAN+rVV10": {"a_b_c_A": [5.403, 5.136, 4.955], "volume_per_cation_site_A3": 34.37, "by_element": {"Ba": {"coordination": 7.1, "bond_A": 2.651, "bader_charge_e": 1.54}, "Hf": {"coordination": 6.6, "bond_A": 2.133, "bader_charge_e": 2.72}, "Zr": {"coordination": 6.4, "bond_A": 2.15, "bader_charge_e": 2.67}, "O": {"coordination": 3.2, "bond_A": 2.141, "bader_charge_e": -1.35}}, "mean_stress_in_the_plane_GPa": 4.4}, "r²SCAN": {"a_b_c_A": [5.419, 5.152, 4.975]}, "PBEsol": {"a_b_c_A": [5.392, 5.134, 4.951]}, "LDA": {"a_b_c_A": [5.345, 5.092, 4.904]}, "gap_eV": {"r²SCAN+rVV10": 4.35, "r²SCAN": 4.35, "PBEsol": 3.82, "LDA": 3.8, "HSE06": 5.46}, "last_filled_and_first_empty_levels'_shifts_from_the_polar_phase_eV": {"HSE06": [-0.15, 0.13]}, "lowest_sites_found": [{"what": "anion vacancy", "bonded_sites": ["Ba", "Hf", "Zr"], "nearest_dopant_A": 2.0, "nearest_vacancy_A": 6.6}, {"what": "anion vacancy", "bonded_sites": ["Ba", "Hf", "Hf"], "nearest_dopant_A": 2.0, "nearest_vacancy_A": 6.6}]}, "tetragonal (P4₂/nmc)": {"search": "PET-MAD relaxed 17 starts, of which 17 kept this phase, and r²SCAN+rVV10 refined 1.", "r²SCAN+rVV10": {"a_b_c_A": [5.403, 5.136, 5.067], "angles_deg": [89.9, 89.8, 90.0], "volume_per_cation_site_A3": 35.15, "by_element": {"Ba": {"coordination": 7.3, "bond_A": 2.633, "bader_charge_e": 1.55}, "Hf": {"coordination": 6.2, "bond_A": 2.125, "bader_charge_e": 2.72}, "Zr": {"coordination": 6.3, "bond_A": 2.148, "bader_charge_e": 2.68}, "O": {"coordination": 3.1, "bond_A": 2.141, "bader_charge_e": -1.36}}, "mean_stress_in_the_plane_GPa": 5.6, "rms_shift_from_the_pure_phase_A": 0.36, "share_of_Hf_and_Zr_with_eight_bonds_of_those_that_vacancies_allow": 0.27}, "r²SCAN": {"a_b_c_A": [5.419, 5.152, 5.084], "angles_deg": [89.8, 90.1, 90.0]}, "PBEsol": {"a_b_c_A": [5.392, 5.134, 5.057], "angles_deg": [89.9, 89.7, 90.0]}, "LDA": {"a_b_c_A": [5.345, 5.092, 5.01], "angles_deg": [90.0, 89.5, 90.0]}, "gap_eV": {"r²SCAN+rVV10": 4.42, "r²SCAN": 4.47, "PBEsol": 3.93, "LDA": 3.9, "HSE06": 5.56}, "last_filled_and_first_empty_levels'_shifts_from_the_polar_phase_eV": {"HSE06": [-0.11, 0.28]}, "lowest_sites_found": [{"what": "anion vacancy", "bonded_sites": ["Ba", "Hf", "Zr", "Zr"], "nearest_dopant_A": 2.1, "nearest_vacancy_A": 5.8}, {"what": "anion vacancy", "bonded_sites": ["Ba", "Hf", "Hf", "Zr"], "nearest_dopant_A": 2.1, "nearest_vacancy_A": 5.8}]}, "best-oriented polar": {"search": "PET-MAD relaxed 18 starts, of which 18 kept this phase, and r²SCAN+rVV10 refined 2.", "r²SCAN+rVV10": {"a_b_c_A": [5.403, 5.136, 4.993], "angles_deg": [90.1, 90.0, 90.0], "volume_per_cation_site_A3": 34.64, "by_element": {"Ba": {"coordination": 6.8, "bond_A": 2.623, "bader_charge_e": 1.54}, "Hf": {"coordination": 6.5, "bond_A": 2.131, "bader_charge_e": 2.72}, "Zr": {"coordination": 6.3, "bond_A": 2.142, "bader_charge_e": 2.67}, "O": {"coordination": 3.2, "bond_A": 2.137, "bader_charge_e": -1.35}}, "mean_stress_in_the_plane_GPa": 3.8}, "r²SCAN": {"a_b_c_A": [5.419, 5.152, 5.014]}, "PBEsol": {"a_b_c_A": [5.392, 5.134, 4.99]}, "LDA": {"a_b_c_A": [5.345, 5.092, 4.942], "angles_deg": [90.1, 90.0, 90.0]}, "gap_eV": {"r²SCAN+rVV10": 4.24, "r²SCAN": 4.25, "PBEsol": 3.72, "LDA": 3.7, "HSE06": 5.31}, "last_filled_and_first_empty_levels'_shifts_from_the_polar_phase_eV": {"HSE06": [-0.04, 0.1]}}, "non-polar orthorhombic (Pbcn)": {"not_found": "It wasn't found without stress, so it wasn't tried as a film."}}, "r²SCAN+rVV10_structure_of_the_polar_phase": {"cell_A": [[10.806, 0.0, 0.0], [0.0, 10.272, 0.0], [-0.018, -0.002, 10.129]], "fractional_positions": {"Ba": "0.9897 0.9717 0.9867; 0.2571 0.4757 0.2361", "Hf": "0.0189 0.0119 0.5007; 0.9770 0.2517 0.7546; 0.0217 0.5044 0.4981; 0.9911 0.7407 0.2586; 0.2663 0.2393 0.5080; 0.2708 0.7431 0.4965; 0.4991 0.2359 0.2622; 0.4843 0.2473 0.7527; 0.5098 0.5101 0.9966; 0.5154 0.5140 0.4985; 0.4879 0.7486 0.2539; 0.7341 0.0125 0.7490; 0.7582 0.2494 0.0022; 0.7693 0.2442 0.5013; 0.7469 0.7367 0.0131", "Zr": "0.9806 0.2444 0.2482; 0.0099 0.5204 0.0019; 0.9917 0.7318 0.7274; 0.2294 0.0149 0.2559; 0.2379 0.0041 0.7436; 0.2523 0.2342 0.9775; 0.2346 0.5092 0.7521; 0.2701 0.7491 0.0040; 0.5100 0.0165 0.0054; 0.5195 0.0093 0.5037; 0.4854 0.7446 0.7499; 0.7419 0.0118 0.2464; 0.7391 0.5128 0.2603; 0.7326 0.5103 0.7515; 0.7674 0.7493 0.5031", "O": "0.1487 0.1656 0.1339; 0.1115 0.1483 0.3778; 0.1406 0.1376 0.6214; 0.1162 0.1595 0.8635; 0.0392 0.4118 0.1709; 0.1732 0.3981 0.4566; 0.0625 0.4163 0.6885; 0.1840 0.4191 0.9433; 0.1198 0.6738 0.1132; 0.1143 0.6455 0.3796; 0.1406 0.6435 0.6207; 0.1087 0.6472 0.8664; 0.0710 0.9154 0.2200; 0.1908 0.9169 0.4461; 0.0648 0.9101 0.6884; 0.2038 0.9076 0.9184; 0.3899 0.1415 0.1215; 0.3678 0.1162 0.3729; 0.3942 0.1134 0.6242; 0.3634 0.1074 0.8697; 0.4241 0.3515 0.4203; 0.3148 0.3389 0.6855; 0.4233 0.3490 0.9237; 0.4025 0.6349 0.1137; 0.3804 0.6235 0.3799; 0.3863 0.6064 0.6257; 0.3614 0.6136 0.8737; 0.3270 0.8614 0.1747; 0.4349 0.8536 0.4253; 0.3242 0.8420 0.6723; 0.4472 0.8499 0.9225; 0.6348 0.1448 0.1282; 0.6213 0.1421 0.3792; 0.6408 0.1481 0.6277; 0.6047 0.1421 0.8784; 0.5283 0.4061 0.1723; 0.6729 0.4046 0.4255; 0.5658 0.4124 0.6786; 0.6745 0.4135 0.9272; 0.6350 0.6339 0.1323; 0.6180 0.6476 0.3789; 0.6382 0.6435 0.6281; 0.6111 0.6460 0.8797; 0.5784 0.9064 0.1713; 0.6868 0.9096 0.4245; 0.5738 0.9092 0.6762; 0.7092 0.9121 0.9277; 0.8739 0.1259 0.1278; 0.8657 0.1074 0.3780; 0.8920 0.1152 0.6235; 0.8451 0.1351 0.8630; 0.7972 0.3489 0.1776; 0.9238 0.3493 0.4235; 0.8139 0.3502 0.6712; 0.9186 0.3634 0.9200; 0.8777 0.6135 0.1251; 0.8650 0.6137 0.3756; 0.8864 0.6035 0.6223; 0.8642 0.6508 0.8767; 0.8293 0.8500 0.1669; 0.9362 0.8407 0.4411; 0.8236 0.8489 0.6820"}}, "notes_on_the_results": {"doubts": ["The cell that is listed as tetragonal is so only on average. It has distorted with the cell's own period, and only 27% of the Hf and Zr that could have eight bonds keep them. An undistorted tetragonal phase would lie higher."]}, "run_times": ["one phase's search with PET-MAD, and its r²SCAN+rVV10 relaxations in our DFT code, 4 runs (94 atoms): 1,306 to 2,038 s each on 4 vCPUs (AMD EPYC).", "one phase's search with PET-MAD, and its r²SCAN+rVV10 relaxations in our DFT code, 6 runs (94 atoms): 1,287 to 5,390 s each on 8 vCPUs (AMD EPYC).", "tighter r²SCAN+rVV10 relaxations of the phases in our DFT code, 6 runs (94 atoms): 63 to 126 s each on 8 vCPUs (AMD EPYC 9755, Intel Xeon).", "one phase's r²SCAN+rVV10 relaxations in our DFT code as a clamped film, with starts and steps from PET-MAD, 5 runs (94 atoms): 141 to 659 s each on 8 vCPUs (AMD EPYC, AMD EPYC 9755, Intel Xeon).", "r²SCAN+rVV10 single points in our DFT code, with a search for lower electronic states and Bader charges (94 atoms): 1,774 s on 8 vCPUs (AMD EPYC 9755).", "the phases, bands and saddle relaxed again in r²SCAN, in our DFT code, with steps from PET-MAD (94 atoms): 1,002 s on 8 vCPUs (AMD EPYC 9755).", "tighter r²SCAN relaxations of the phases in our DFT code (94 atoms): 377 s on 8 vCPUs (AMD EPYC 9755).", "r²SCAN single points in our DFT code, with a search for lower electronic states (94 atoms): 658 s on 8 vCPUs (AMD EPYC 9755).", "the phases, bands and saddle relaxed again in PBEsol, in our DFT code, with steps from PET-MAD (94 atoms): 610 s on 8 vCPUs (AMD EPYC 9755).", "tighter PBEsol relaxations of the phases in our DFT code (94 atoms): 219 s on 8 vCPUs (AMD EPYC 9755).", "PBEsol single points in our DFT code, with a search for lower electronic states (94 atoms): 150 s on 8 vCPUs (AMD EPYC 9755).", "the phases, bands and saddle relaxed again in LDA, in our DFT code, with steps from PET-MAD (94 atoms): 858 s on 8 vCPUs (AMD EPYC 9755).", "tighter LDA relaxations of the phases in our DFT code (94 atoms): 194 s on 8 vCPUs (AMD EPYC 9755).", "LDA single points in our DFT code, with a search for lower electronic states (94 atoms): 218 s on 8 vCPUs (AMD EPYC 9755).", "HSE06 single points in our DFT code, with a search for lower electronic states (94 atoms): 60 s on one H100."]}